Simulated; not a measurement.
{"formula": "BaSbO(BO3)", "space_group": "Pnma", "property": "relaxed structure and formation energy", "method": {"name": "r²SCAN", "program": "dft", "known_error": "On oxides and halides in our tests, it missed measured formation enthalpies by 0.07 eV per atom and volumes by 1% on average. Its competing phases and elements may have used any of our builds. Put on one zero, their energies agreed within 0.13 meV per atom in nine of ten, but about one magnetic run in fifty ended in another state."}, "notes": ["A learned potential took the relaxation's first steps, and DFT finished it. No distortion of lower symmetry was looked for, except any that an order of spins or orbitals brings, so the crystal may be unstable against one.", "The values with spin–orbit coupling rest on a further run, with no atom moved. All the others leave it out.", "The hull is built from a list of measured and predicted phases of these elements, in the same method. Most of those were relaxed by a learned potential and then loosely by DFT, which in a few left the potential's cell as it was.", "A label such as O1 counts that element's sites, in the structure's order.", "The formation energy is relative to bcc Ba, rhombohedral Sb, α-rhombohedral B and O₂ molecules.", "Our list of phases has no other structure of this formula, so none was compared.", "The gap in r²SCAN is typically 20 to 30% too narrow, by our tests."], "values": {"formation_energy_eV_per_atom": -2.456, "energy_above_hull_meV_per_atom": 0, "cohesive_energy_eV_per_atom": 5.62, "band_gap_eV": 4.08, "gap_is_direct": false, "least_direct_gap_eV": 4.28, "density_g_per_cm3": 5.13, "volume_Å3_per_atom": 15.43, "magnetic_order": "none", "formation_energy_with_spin_orbit_eV_per_atom": -2.451, "band_gap_with_spin_orbit_eV": 4.06, "least_direct_gap_with_spin_orbit_eV": 4.25, "dimensions_of_bonding": 3, "is_polar": false, "nearest_neighbours_Å": {"B–O": 1.37, "Sb–O": 1.9, "Ba–O": 2.75}, "neighbours": {"Ba": "9 O at 2.75 to 3.00 Å", "Sb": "5 O (1 at 1.90, 2 at 2.10 and 2 at 2.57 Å) [SbO₃ trigonal pyramid]", "B": "3 O (1 at 1.37 and 2 at 1.38 Å)", "O1": "1 B at 1.37 Å, 2 Sb at 2.57 Å and 2 Ba at 2.75 and 2.79 Å", "O2": "1 Sb at 1.90 Å and 3 Ba (1 at 2.76 and 2 at 2.84 Å)", "O3": "1 B at 1.38 Å, 1 Sb at 2.10 Å (B–O–Sb 101°) and 2 Ba at 2.92 and 3.00 Å"}, "shortest_distances_of_other_pairs_Å": {"Sb–B": 2.73, "Ba–Sb": 3.58}, "lowest_mixture_of_other_formulas": [{"formula": "BaSb2O4", "space_group": "C2/m", "share_of_atoms": 0.5, "formation_energy_eV_per_atom": -1.984, "structure_is_by_analogy": true}, {"formula": "BaB2O4", "space_group": "P2_1/c", "share_of_atoms": 0.5, "formation_energy_eV_per_atom": -2.903, "structure_is_from": "our own calculations"}], "energy_above_that_mixture_meV_per_atom": -12}, "structure": {"cell": {"a": 8.662, "b": 5.076, "c": 9.824}, "sites": [["Ba", "4c", 0.0063, 0.25, 0.1883], ["Sb", "4c", 0.1964, 0.25, 0.5523], ["B", "4c", 0.298, 0.25, 0.9511], ["O", "4c", 0.3036, 0.25, 0.0908], ["O", "4c", 0.4132, 0.25, 0.5802], ["O", "8d", 0.2061, 0.5101, 0.3856]], "relaxed_in": "r²SCAN", "before_relaxation": {"source": "a guess, made by putting other elements into another crystal's structure, and relaxing or resizing it with learned potentials", "space_group": "Pnma", "cell": {"a": 8.683, "b": 5.071, "c": 9.816}, "sites": [["Ba", "4c", 0.0078, 0.25, 0.1866], ["Sb", "4c", 0.1943, 0.25, 0.5526], ["B", "4c", 0.301, 0.25, 0.9516], ["O", "4c", 0.3054, 0.25, 0.0914], ["O", "4c", 0.4119, 0.25, 0.5791], ["O", "8d", 0.2038, 0.5104, 0.3858]]}}, "notes_on_the_results": {"notes": ["Through its 9 O, Ba shares faces with 2 Ba and 1 Sb, edges with 2 Ba and 3 Sb, and corners with 2 Ba, 2 Sb and 6 B. Through its 5 O, Sb shares a face with 1 Ba, edges with 3 Ba and 2 B, and corners with 2 Ba and 2 Sb (Sb–O–Sb 163°). Through its 3 O, B shares edges with 2 Sb, and corners with 6 Ba.", "The BaB₂O₄ in the mixture lies 8 meV per atom below a measured form, which is in space group R3c (COD 2015570).", "The relaxed crystal is itself among the listed phases, one built by analogy with a form of BaBiBO₄.", "No moments survive from a start with parallel spins.", "The band gap is indirect, from a point near k = (0.46, 0.48, 0.04) to a point near k = (0.33, 0, 0). The least direct gap lies at the zone-boundary point k = (0, 0.5, 0.5). Here k is in the reciprocal axes of the conventional cell."]}, "run_times": {"relaxation_and_ground_state": ["The learned potential PET-MAD, first guess at the structure, which DFT may not use (28 atoms): 12 s on 4 vCPUs (Intel Xeon).", "r²SCAN single point, 2 runs (28 atoms): 16 s (16 k-points) and 30 s (24 k-points, spin-polarised) on 4 vCPUs (AMD EPYC).", "r²SCAN single point (28 atoms, 90 k-points): 12 s on 16 vCPUs (AMD EPYC).", "r²SCAN relaxation (28 atoms, 24 k-points, 6 steps): 12 s on 16 vCPUs (AMD EPYC).", "r²SCAN single point with band energies, 2 runs (28 atoms, 24 k-points): 10 s (bands at 25 k-points) and 16 s (bands at 37 k-points) on 16 vCPUs (AMD EPYC).", "r²SCAN single point with band energies (28 atoms, 24 k-points, bands at 6 k-points): 21 s on 4 vCPUs (AMD EPYC).", "r²SCAN+SOC single point with band energies (28 atoms, 16 k-points, bands at 12 k-points): 24 s on 16 vCPUs (AMD EPYC).", "Together these used 25 vCPU-minutes."]}}